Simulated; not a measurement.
{"formula": "Sc2Pt2Al3Ge", "space_group": "Cm", "property": "optical response and colour of a metal", "method": {"name": "r²SCAN", "program": "dft", "known_error": "In our tests on 21 metals, its reflectance near 633 nm missed the measured one by 4 percentage points in the median, but by 19 to 28 in copper, TiN and AuAl₂, and in an earlier test by 38 in VN."}, "notes": ["The spectrum is that of independent particles, without local fields or spin–orbit coupling. The free electrons' damping isn't calculated, but taken as 0.1 eV. The transitions between bands are smeared by 0.1 eV, and their lifetimes, which would smooth peaks and dips, are left out.", "A reflectance is a flat surface's at normal incidence, and the colour is that of its mirror reflection in daylight. They and ε are means over polarisations. The film is free-standing and has that mean ε, and the sunlight is AM1.5G. The sphere is far smaller than the wavelength, and a value for a range is a mean over photon energy.", "The lowest plasmon is taken as the first energy at which ε₁ rises through zero with an ε₂ under 2, or under 5 if that zero is sharp. The strongest peak of energy loss can lie far higher. Over 8 eV ε₁ often grazes zero, so the plasmon can be many eV wide, and another zero could have counted. Its energy hasn't been tested against measurement."], "values": {"unscreened_plasma_energy_of_free_electrons_eV": 3.49, "least_unscreened_plasma_energy_over_polarisations_eV": 2.37, "polarisation_of_plasmon_and_onset": "in the direction in which the crystal conducts best", "lowest_plasmon_eV": 16.66, "interband_onset_eV": null, "reflectance_percent": {"450 nm": 50, "550 nm": 52, "633 nm": 54, "650 nm": 55}, "permittivity_at_633_nm": {"ε1": 1.0, "ε2": 22}, "interband_ε2": {"0.5 eV": 27, "0.75 eV": 24, "1 eV": 23, "1.25 eV": 26, "1.5 eV": 31, "2 eV": 22, "3 eV": 14, "5 eV": 8.9}, "colour_CIELAB": {"L*": 77, "a*": 0, "b*": 3, "C*": 3}, "sunlight_absorbed_by_an_opaque_piece_percent": 46, "daylight_through_a_10_nm_film_percent": 23, "width_of_hyperbolic_range_eV": 0.0, "absorption_of_a_small_sphere_in_water_um2_per_um3": {"400 to 700 nm": 14, "700 to 1350 nm": 4.4}, "mean_interband_ε2_from_800_to_2500_nm": 26}, "structure": {"cell": {"a": 9.781, "b": 4.183, "c": 6.676, "beta": 90.56}, "sites": [["Sc", "2a", 0, 0, 0], ["Sc", "2a", 0.1516, 0, 0.5039], ["Pt", "2a", 0.2806, 0, 0.9959], ["Pt", "2a", 0.8662, 0, 0.5053], ["Al", "2a", 0.4357, 0, 0.303], ["Al", "2a", 0.7108, 0, 0.8032], ["Al", "2a", 0.7149, 0, 0.2023], ["Ge", "2a", 0.452, 0, 0.7074]], "relaxed_in": "r²SCAN", "starting_structure": "a calculated one from the Open Quantum Materials Database"}, "ground_state": {"method": "r²SCAN", "program": "dft", "energy_above_hull_meV_per_atom": 59, "magnetic_order": "none"}, "notes_on_the_results": {"notes": ["The free electrons' plasma energy is 3.49 eV (4.3 along b, 3.5 nearly perpendicular to the bc plane and 2.4 at 4° from c). The plasmon is given for light polarised in the direction in which the crystal conducts best. That polarisation's ε₁ first rises through zero at 1.10 eV, but with an ε₂ of 22 that is too damped to count as a plasmon. The lowest zero that is sharp, or has little loss, is the plasmon at 16.66 eV.", "Up to 8 eV, the mean ε₂ of the transitions between bands has a local peak of 31 at 1.5 eV. For light polarised in the direction in which the crystal conducts best, the ε₂ of the transitions between bands is already over 1 at 0.3 eV, the lowest energy that is looked at, so no onset is given. A clear window, in which it stays under 1 just above the plasmon, is looked for only where the plasmon lies under 5 eV.", "At 633 nm, by axis, ε is −0.88 + 23i along a, 1.8 + 27i along c and 2.0 + 17i along b. Depending on the polarisation, the reflectance runs from 49 to 57%, a contrast of 9 points by the unrounded values.", "The absorption of a small sphere of it in water has no strong, clear peak between 0.5 and 5 eV, but rises to 53 μm² per μm³ by 5 eV. The sphere's plasmon needs ε₁ near −3.5 and a small ε₂.", "From 1.79 eV to 5.63 eV, ε₁ is negative for one polarisation and positive for another, and that is the widest of several such stretches. But to count as hyperbolic it has to be larger in size than ε₂ in both, and no such range is 0.05 eV wide. Within that stretch it comes nearest at 4.96 eV, where ε is −2.2 + 7.1i nearly perpendicular to the ab plane and 2.6 + 8.8i at 5° from a."]}, "run_times": {"this_property": ["r²SCAN single point with independent-particle optics (8 atoms, 540 k-points, 270-point k-mesh for the optics, 102 bands, k·p interpolation between the k-points): 2.1 min on 4 vCPUs (AMD EPYC)."]}}